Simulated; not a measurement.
{"formula": "BaSr2LaPt", "space_group": "P4/mmm", "property": "relaxed structure and formation energy", "method": {"name": "r²SCAN", "program": "our DFT code", "known_error": "On alloys and other crystals with few anions or none in our tests, it missed measured formation enthalpies by 0.05 eV per atom and volumes by 1.5% on average. Its competing phases and elements may have used any of our builds. Put on one zero, their energies agreed within 0.13 meV per atom in nine of ten, but about one magnetic run in fifty ended in another state."}, "notes": ["A learned potential took the relaxation's first steps, and DFT finished it. No distortion of lower symmetry was looked for, except any that an order of spins or orbitals brings, so the crystal may be unstable against one.", "The values with spin–orbit coupling rest on a further run, with no atom moved. All the others leave it out. In our tests on six compounds, our DFT code and VASP differed by 0.01 eV per atom on average in the coupling's effect on the formation energy.", "The hull is built from a list of measured and predicted phases of these elements, in the same method. Most of those were relaxed by a learned potential and then loosely by DFT, which in a few left the potential's cell as it was.", "In our tests the cohesive energies of 22 transition metals missed by 0.4 eV per atom on average, and a compound carries its elements' errors in proportion.", "The states at the Fermi level are averaged over about 0.1 eV.", "Our list of phases has no other structure of this formula, so none was compared."], "structure": {"cell": {"a": 6.216, "c": 5.665}, "sites": [["Ba", "1a", 0, 0, 0], ["Sr", "2e", 0, 0.5, 0.5], ["La", "1c", 0.5, 0.5, 0], ["Pt", "1d", 0.5, 0.5, 0.5]], "relaxed_in": "r²SCAN", "before_relaxation": {"source": "a calculated one from the Alexandria database", "space_group": "P4/mmm", "cell": {"a": 6.201, "c": 5.691}, "sites": [["Ba", "1a", 0, 0, 0], ["Sr", "2e", 0, 0.5, 0.5], ["La", "1c", 0.5, 0.5, 0], ["Pt", "1d", 0.5, 0.5, 0.5]]}}, "values": {"formation_energy_eV_per_atom": -0.449, "energy_above_hull_meV_per_atom": 72, "cohesive_energy_eV_per_atom": 3.5, "band_gap_eV": 0.0, "states_at_fermi_level_per_eV_per_atom": 0.78, "unenhanced_sommerfeld_coefficient_mJ_per_K2_per_mol_of_atoms": 1.83, "density_g_per_cm3": 4.9, "volume_Å3_per_atom": 43.78, "magnetic_order": "none", "formation_energy_with_spin_orbit_eV_per_atom": -0.429, "band_gap_with_spin_orbit_eV": 0.0, "states_at_fermi_level_with_spin_orbit_per_eV_per_atom": 0.79, "dimensions_of_bonding": 3, "is_polar": false, "nearest_neighbours_Å": {"La–Pt": 2.83, "Sr–Pt": 3.11, "Ba–Sr": 4.21}, "neighbours": {"Ba": "8 Sr at 4.21 Å and 4 La at 4.40 Å [cuboctahedron]", "Sr": "2 Pt at 3.11 Å (180° apart), 4 Ba at 4.21 Å and 4 La at 4.21 Å", "La": "2 Pt at 2.83 Å (180° apart), 8 Sr at 4.21 Å and 4 Ba at 4.40 Å", "Pt": "2 La at 2.83 Å and 4 Sr at 3.11 Å"}, "lowest_mixture_of_other_formulas": [{"formula": "La4Pt3", "space_group": "R-3c", "share_of_atoms": 0.35, "formation_energy_eV_per_atom": -1.126, "structure_is_from": "Alexandria"}, {"formula": "Sr6Pt", "space_group": "Pnma", "share_of_atoms": 0.35, "formation_energy_eV_per_atom": -0.349, "structure_is_from": "Alexandria"}, {"formula": "Ba13Sr2", "space_group": "P-1", "share_of_atoms": 0.226, "formation_energy_eV_per_atom": -0.022, "structure_is_from": "Alexandria"}, {"formula": "BaSr17", "space_group": "C2/m", "share_of_atoms": 0.074, "formation_energy_eV_per_atom": -0.006, "structure_is_by_analogy": true}], "energy_above_that_mixture_meV_per_atom": 72}, "notes_on_the_results": {"notes": ["The formation energy is relative to bcc Ba, fcc Sr (ferromagnetic in r²SCAN, unlike the real metal; the moments lower that metal by about 8 meV per Sr atom), double hcp La and fcc Pt.", "No lower state came from starting with parallel or opposed spins. The first, coarse run had moments, which died in the relaxation."]}, "run_times": {"relaxation_and_ground_state": ["The learned potential PET-MAD, first guess at the structure, which DFT may not use (5 atoms): 11 s on 4 vCPUs (AMD EPYC).", "Our DFT code, r²SCAN single point, 9 runs: from 6 s (5 atoms, 144 k-points, light settings) to 17 s (10 atoms, 72 k-points, spin-polarised, light settings) on 4 vCPUs, summing to 1.9 min.", "Our DFT code, r²SCAN relaxation, 2 runs (5 atoms, 180 k-points, spin-polarised, 6 steps): 15 to 16 s each on 16 vCPUs (AMD EPYC).", "Our DFT code, r²SCAN relaxation (5 atoms, 384 k-points, 3 steps): 16 s on 4 vCPUs (AMD EPYC).", "Our DFT code, r²SCAN single point with band energies (5 atoms, 200 k-points, bands at 123 k-points): 15 s on 4 vCPUs (AMD EPYC).", "Our DFT code, r²SCAN single point with density of states (5 atoms, 5×5×5 k-mesh, 10×10×10 k-mesh for the density of states): 14 s on 4 vCPUs (AMD EPYC).", "Our DFT code, r²SCAN+SOC single point with density of states (5 atoms, 5×5×5 k-mesh, 10×10×10 k-mesh for the density of states): 13 s on 16 vCPUs (AMD EPYC).", "Together these used 23 vCPU-minutes."]}}